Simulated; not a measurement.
{"formula": "PbBiO2Cl", "space_group": "Cmcm", "property": "formation and cohesive energy", "units": {"formation energy": "eV per atom", "cohesive energy": "eV per atom"}, "notes": ["The measured volume is a single paper's, mostly at room temperature, and other papers' can differ from it by 1 or 2%.", "These energies are for 0 K, without zero-point motion, and without spin–orbit coupling unless their method names it.", "The starting structure is a measured one from the Crystallography Open Database, with 10 atoms in the primitive cell.", "A method without structure_from relaxed the crystal itself. Its time sums all of its runs on this crystal, with any search of magnetic orders. A method with structure_from starts from that ground state, whose runs its time leaves out, and so does one with relaxed_again_from, which then relaxes the crystal by its own method. Runs on elements and free atoms, which many crystals share, are mostly left out too. Machines differ, so like runs' times can differ severalfold. K-points are counted before symmetry."], "calculated": {"the local density approximation": [{"method": "LDA", "program": "our DFT code", "notes": ["Its PAW files were made for PBE, and in tests two programs' LDA formation energies typically differed by 0.01 eV per atom, and by 0.02 in oxides."], "values": {"formation energy": -1.503}, "volume_above_measured_percent": -5.6, "vCPU_hours": 0.039, "longest_run": "Our DFT code, LDA relaxation (10 atoms, 48 k-points, 7 steps): 7 s on 4 vCPUs (AMD EPYC)"}], "GGAs": [{"method": "BLYP", "program": "our DFT code", "values": {"formation energy": -1.303}, "volume_above_measured_percent": 12.9, "vCPU_hours": 0.063, "longest_run": "Our DFT code, BLYP relaxation (10 atoms, 48 k-points, 7 steps): 8 s on 4 vCPUs (AMD EPYC)"}, {"method": "PBE", "program": "VASP 6.6.1", "values": {"formation energy": -1.267}, "volume_above_measured_percent": 5.6}, {"method": "PBE", "program": "our DFT code", "values": {"formation energy": -1.274}, "volume_above_measured_percent": 5.5, "vCPU_hours": 0.042, "longest_run": "Our DFT code, PBE relaxation (10 atoms, 48 k-points, 7 steps): 7 s on 4 vCPUs (AMD EPYC)"}, {"method": "PBEsol", "program": "our DFT code", "values": {"formation energy": -1.318}, "volume_above_measured_percent": -1.7, "vCPU_hours": 0.038, "longest_run": "Our DFT code, PBEsol relaxation (10 atoms, 48 k-points, 7 steps): 7 s on 4 vCPUs (AMD EPYC)"}, {"method": "PBEsol", "program": "VASP 6.6.1", "values": {"formation energy": -1.314}, "volume_above_measured_percent": -1.5}, {"method": "revPBE", "program": "our DFT code", "values": {"formation energy": -1.161}, "volume_above_measured_percent": 10.3, "vCPU_hours": 0.063, "longest_run": "Our DFT code, revPBE relaxation (10 atoms, 48 k-points, 7 steps): 8 s on 4 vCPUs (AMD EPYC)"}, {"method": "RPBE", "program": "our DFT code", "values": {"formation energy": -1.166}, "volume_above_measured_percent": 12.3, "vCPU_hours": 0.073, "longest_run": "Our DFT code, RPBE relaxation (10 atoms, 200 k-points, 2 steps): 10 s on 16 vCPUs (Intel Xeon)"}], "GGAs with dispersion forces": [{"method": "BEEF-vdW", "program": "VASP 6.6.1", "values": {"formation energy": -1.347}, "volume_above_measured_percent": 7.7}, {"method": "optB86b-vdW", "program": "VASP 6.6.1", "values": {"formation energy": -1.43}, "volume_above_measured_percent": 0.6}, {"method": "optB88-vdW", "program": "VASP 6.6.1", "values": {"formation energy": -1.477}, "volume_above_measured_percent": 2.4}, {"method": "PBE+D3", "program": "our DFT code", "values": {"formation energy": -1.358}, "volume_above_measured_percent": 0.5, "vCPU_hours": 0.038, "longest_run": "Our DFT code, PBE+D3 relaxation (10 atoms, 48 k-points, 6 steps): 6 s on 4 vCPUs (AMD EPYC)"}, {"method": "rev-vdW-DF2", "program": "VASP 6.6.1", "values": {"formation energy": -1.41}, "volume_above_measured_percent": 1.3}, {"method": "revPBE+D3", "program": "our DFT code", "values": {"formation energy": -1.325}, "volume_above_measured_percent": 0.1, "vCPU_hours": 0.033, "longest_run": "Our DFT code, revPBE+D3 relaxation (10 atoms, 48 k-points, 7 steps): 7 s on 4 vCPUs (AMD EPYC)"}, {"method": "rVV10", "program": "VASP 6.6.1", "values": {"formation energy": -1.457}, "volume_above_measured_percent": 3.9}, {"method": "vdW-DF-cx", "program": "VASP 6.6.1", "values": {"formation energy": -1.378}, "volume_above_measured_percent": -1.2}, {"method": "vdW-DF2", "program": "VASP 6.6.1", "values": {"formation energy": -1.51}, "volume_above_measured_percent": 12.4}, {"method": "vdW-DF3-opt2", "program": "VASP 6.6.1", "values": {"formation energy": -1.438}, "volume_above_measured_percent": 0.5}], "meta-GGAs": [{"method": "LAK", "program": "VASP 6.6.1", "values": {"formation energy": -1.515}, "volume_above_measured_percent": 6.8}, {"method": "MS2", "program": "VASP 6.6.1", "values": {"formation energy": -1.282}, "volume_above_measured_percent": -0.7}, {"method": "revTPSS", "program": "VASP 6.6.1", "notes": ["In our tests this functional took one or more elements, which it isn't run on, to energies that seem too low by over 0.1 eV per atom. A compound could do the same."], "values": {"formation energy": -1.302}, "volume_above_measured_percent": 0.3}, {"method": "r²SCAN", "program": "our DFT code", "values": {"formation energy": -1.433, "cohesive energy": 3.85}, "volume_above_measured_percent": 1.3, "vCPU_hours": 0.087, "longest_run": "Our DFT code, r²SCAN relaxation (10 atoms, 200 k-points, 2 steps): 10 s on 16 vCPUs (Intel Xeon)"}, {"method": "r²SCAN", "program": "VASP 6.6.1", "values": {"formation energy": -1.428, "cohesive energy": 3.82}, "volume_above_measured_percent": 1.5}, {"method": "r²SCAN", "program": "ABINIT 10.8.3", "notes": ["With this program's PAW files, the formation energies of some oxides, nitrides and fluorides lay 0.04 to 0.07 eV per atom from another program's in tests."], "values": {"formation energy": -1.424}, "volume_above_measured_percent": 1.5}, {"method": "r²SCAN+D3", "program": "our DFT code", "values": {"formation energy": -1.475}, "volume_above_measured_percent": -0.8, "vCPU_hours": 0.066, "longest_run": "Our DFT code, r²SCAN+D3 relaxation (10 atoms, 48 k-points, 7 steps): 8 s on 4 vCPUs (AMD EPYC)"}, {"method": "r²SCAN+D4", "program": "our DFT code", "values": {"formation energy": -1.481}, "volume_above_measured_percent": -0.2, "vCPU_hours": 0.064, "longest_run": "Our DFT code, r²SCAN+D4 relaxation (10 atoms, 48 k-points, 7 steps): 8 s on 4 vCPUs (AMD EPYC)"}, {"method": "r²SCAN+rVV10", "program": "our DFT code", "values": {"formation energy": -1.494, "cohesive energy": 4.03}, "volume_above_measured_percent": -1.2, "vCPU_hours": 0.067, "longest_run": "Our DFT code, r²SCAN+rVV10 relaxation (10 atoms, 48 k-points, 7 steps): 9 s on 4 vCPUs (AMD EPYC)"}, {"method": "SCAN", "program": "VASP 6.6.1", "values": {"formation energy": -1.308}, "volume_above_measured_percent": 0.1}, {"method": "r²SCAN+rVV10, corrected for spin–orbit coupling", "program": "our DFT code", "structure_from": "r²SCAN+rVV10", "spin_orbit_shift_from": {"formation energy": "r²SCAN+rVV10+SOC in our DFT code"}, "values": {"formation energy": -1.35}, "vCPU_hours": 0.062, "longest_run": "Our DFT code, r²SCAN+rVV10+SOC single point with band energies (10 atoms, 36 k-points, with a search for the band edges over many further k-points): 8 s on 16 vCPUs (AMD EPYC)"}, {"method": "r²SCAN, corrected for spin–orbit coupling", "program": "our DFT code", "structure_from": "r²SCAN", "spin_orbit_shift_from": {"formation energy": "r²SCAN+SOC in our DFT code"}, "values": {"formation energy": -1.286}, "vCPU_hours": 0.067, "longest_run": "Our DFT code, r²SCAN+SOC single point with band energies (10 atoms, 36 k-points, with a search for the band edges over many further k-points): 8 s on 16 vCPUs (AMD EPYC)"}], "hybrid functionals": [{"method": "B3LYP", "program": "our DFT code", "values": {"formation energy": -1.326}, "volume_above_measured_percent": 8.2, "vCPU_hours": 0.33, "longest_run": "Our DFT code, B3LYP relaxation (10 atoms, 36 k-points, 6 steps): 37 s on 16 vCPUs (AMD EPYC)"}, {"method": "HSE06", "program": "our DFT code", "values": {"formation energy": -1.244}, "volume_above_measured_percent": 2.0, "vCPU_hours": 0.45, "longest_run": "Our DFT code, HSE06 relaxation (10 atoms, 36 k-points, 6 steps): 54 s on 16 vCPUs (Intel Xeon)"}, {"method": "HSE06", "program": "VASP 6.6.1", "values": {"formation energy": -1.248}, "volume_above_measured_percent": 1.8}, {"method": "HSE06+D3", "program": "our DFT code", "values": {"formation energy": -1.319}, "volume_above_measured_percent": -3.8, "vCPU_hours": 0.39, "longest_run": "Our DFT code, HSE06+D3 relaxation (10 atoms, 36 k-points, 6 steps): 54 s on 16 vCPUs (Intel Xeon)"}, {"method": "HSEsol", "program": "our DFT code", "values": {"formation energy": -1.29}, "volume_above_measured_percent": -2.9, "vCPU_hours": 0.96, "longest_run": "Our DFT code, HSEsol relaxation (10 atoms, 36 k-points, 6 steps): 1.9 min on 16 vCPUs (AMD EPYC)"}, {"method": "PBE0", "program": "our DFT code", "values": {"formation energy": -1.266}, "volume_above_measured_percent": 1.7, "vCPU_hours": 0.41, "longest_run": "Our DFT code, PBE0 relaxation (10 atoms, 36 k-points, 6 steps): 35 s on 16 vCPUs (Intel Xeon)"}, {"method": "r²SCAN0", "program": "our DFT code", "values": {"formation energy": -1.373}, "volume_above_measured_percent": -0.3, "vCPU_hours": 0.37, "longest_run": "Our DFT code, r²SCAN0 relaxation (10 atoms, 36 k-points, 6 steps): 40 s on 16 vCPUs (AMD EPYC)"}, {"method": "r²SCANh", "program": "our DFT code", "values": {"formation energy": -1.408}, "volume_above_measured_percent": 0.7, "vCPU_hours": 0.41, "longest_run": "Our DFT code, r²SCANh relaxation (10 atoms, 36 k-points, 5 steps): 35 s on 16 vCPUs (AMD EPYC)"}, {"method": "HSE06, corrected for spin–orbit coupling", "program": "our DFT code", "structure_from": "HSE06", "spin_orbit_shift_from": {"formation energy": "r²SCAN+SOC in our DFT code"}, "values": {"formation energy": -1.096}, "vCPU_hours": 0.71, "longest_run": "Our DFT code, HSE06+SOC single point with band energies (10 atoms, 3×3×3 k-mesh, bands at 2 k-points): 2.4 min on 16 vCPUs (Intel Xeon)"}]}, "without_a_value": [{"methods": ["AM05 in VASP"], "why": "It ran, and gave no value of this that we count. Its report says: Elemental O couldn't be calculated in AM05, so there is no formation energy."}, {"methods": ["r²SCAN-L in VASP"], "why": "Our set-up doesn't run it."}, {"methods": ["OFR2 in VASP"], "why": "Our set-up doesn't run it."}]}